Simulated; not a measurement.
{"subject": "A step of wet etching: the Si–Ge bond of SiH(GeH₃)(OH)–GeH₃, attacked in water by H₂O₂ with HCl, as an oxidant, with 3 further water molecules", "context": "The cluster is a free molecule that stands for one site of SiGe, with no lattice to hold it. The etchant is met in the SC-2 clean. Clusters and etchants are crossed systematically, so this needn't be a workable etch, and one step's rate isn't a film's etch rate.", "cluster_smiles": "O[SiH:1]([GeH3])[GeH3:2]", "etchant_smiles": "[OH:3][OH:4].Cl", "numbered_atoms": "1 is the centre, 2 leaves it, and 3 or an atom like it attacks, and parts from 4. Protons on N, O, S and halogens are free to move, so the names are of the starting forms.", "total_charge": 0, "method": {"search": "A learned potential (OrbMol-v2), with a correction for the solvent that we fitted to DFT, searched at random for the complexes, intermediates and saddles, with protons passing directly or by way of the other molecules. It kept only paths on which the named etchant breaks the named bond, though a water may bind the centre too, and which leave the cluster's other bonds whole. So an attack by another of the molecules, on another bond or on a capping group may be faster. Most of that search ran on a quicker network that we taught to copy the potential, which then refined the lowest. All structures are closed shells, so no path by way of radicals, or of the solid's own electrons and holes, was searched.", "structures_and_vibrations": "B3LYP-D4 in PySCF, in a C-PCM continuum of water with SMD's radii (but at least 2 Å for metals), then converged the lowest candidates, followed each saddle downhill to both its ends by relaxations in short steps, and gave the vibrations, by differences of its forces. Its basis is def2-SVP on H to F, and def2-TZVP on heavier atoms without the main groups' f functions, with diffuse functions on N, chalcogens and halogens. Every structure, vibration and energy here is from DFT or beyond. ", "energies": "Final energies are single points by PySCF, in the def2-TZVPD basis with density fitting, in SMD's continuum of water at 25 °C, with SMD18's radii for Br and I and at least 2 Å for each metal. Elements past Kr have def2's scalar-relativistic core potentials, and there is no other relativity, no spin–orbit coupling and no counterpoise correction. The second continuum is C-PCM, with 1.2 times the van der Waals radii (1.32 Å for H, and at least 2.4 Å for metals) and no surface tensions. The values in a vacuum are on the same structures. There most ions with two or more negative charges don't bind their last electrons, which only the basis holds in. CCSD(T) is a composite estimate of its basis limit in a vacuum, with ωB97M-V's solvation energy added: Hartree–Fock in quadruple zeta, MP2's correlation extrapolated from triple and quadruple zeta (both by PySCF), and Psi4's DLPNO-CCSD(T) less its local MP2 in triple zeta, with its normal cut-offs, but for a tight one on pairs and looser ones on triples. The bases are jun-cc-pV(n+d)Z for H, B to F and Al to Cl, cc-pwCVnZ for the d block, and aug-cc-pwCVnZ less its highest diffuse shell for the heavier p block, with core potentials from Cu on. The d block's outer cores and the heavier p block's d shells are correlated, and other cores are frozen. On 14 small reactions of ours, the local approximation was 0.014 eV (0.6% of their mean size) from canonical CCSD(T) on average, and at most 0.04 eV (3%), and bound every complex a little too weakly.", "charges_and_bond_orders": "Charges, Wiberg's bond orders (both in intrinsic atomic orbitals) and frontier levels are ωB97M-V's in SMD. Atoms are numbered by their lines in that point's own structure, and angles are in degrees.", "free_energies": "A free energy adds to each method's energy the zero-point and thermal terms of a rigid rotor and harmonic oscillator, with Grimme's free-rotor entropy for soft modes, at 1 mol/L. Each state is the lowest arrangement that was found for it, with no symmetry number or entropy of conformers, so values are for one bond. Changes of conformer and of hydrogen bonds, the moves of protons away from an intermediate's centre or within the reactants' and products' complexes, and a metal's uptake of water are all taken to be fast.", "barriers_and_rates": "The barrier is the largest rise in free energy along the path, from the separate reactants, their complex, or any intermediate that is reached before that rise's top. B3LYP-D4, with estimated thermal terms, judges which minima off the path are so reached. But where such a minimum seemed deep enough to raise the barrier, and its way in lay within about 30 kJ/mol of that top, ωB97M-V at 25 °C settles it for all methods. Every method's barrier is along the path that is lowest by ωB97M-V, which needn't be its own lowest. Rates are Eyring's, with no tunnelling or recrossing. The continuum is that of pure water at 25 °C at every temperature, which is a rough stand-in for a hot or concentrated bath, and its own entropy is counted in the energy. Bringing molecules together costs a gas's entropy here, so a barrier from the separate reactants probably grows too fast with temperature, by roughly 15 kJ/mol in 100 K, and these rates give no reliable activation energy."}, "known_errors": "These calculations missed their check against measurements, in every method. On 31 measured rates of molecules in water, ωB97M-V's barriers are 13 kJ/mol (17%) off on average, which is over a hundredfold in rate. It orders 49 of 53 clearly different pairs of molecules' rates rightly, but its differences are about as far off as the measured ones are large. Against 19 etch rates of Si, Ge and their compounds, each taken as one site's barrier, it's 27 kJ/mol (30%) off, and orders only 16 of 21 clear pairs rightly, so it doesn't predict selectivities. Its 22 activation energies are 30 kJ/mol (51%) too low on average. No molecule tested an oxidation, fluoride's attack on Si, or any bond of Si or Ge but Si–O, and nothing tested HfO₂, ZrO₂, a low-k film or any III–V compound but AlN. For bonds of Ge, ωB97M-V rightly makes SiGe slower than Si in TMAH, but with a barrier 40 kJ/mol (46%) too high. That of Ge in H₂O₂ is 57 (83%) too high, which wrongly makes it slower than Si there, though it really etches far faster. In our oxidations by peroxides, ωB97M-V is on average 14 kJ/mol (about 12% of the barrier) above CCSD(T) at 100 highest saddles whose O–O is over 1.7 Å, by up to 49, but on average level with it at 292 shorter ones. So a barrier with a long O–O is probably too high, and its choice between two mechanisms with unlike O–O lengths is unreliable. The products' complex is the lowest oxidised form that was found, which may lie further steps beyond the last saddle. In our own tests, three new searches in place of the one, with an earlier and less thorough way of following them up, moved 102 barriers by 4 kJ/mol (6%) on average, 13 of them by over 10, and by at most 26. Converging and vibrating the structures again in a triple-zeta basis on every atom moved 21 smaller cases' barriers by 1.2 kJ/mol (1.4%) on average, and by at most 4. The forces leave out the grid's response. Adding it, on a finer grid, moved 34 structures' free energies by 0.3 kJ/mol on average (0.4% of a typical barrier), and by at most 3.", "separate_reactants": {"about": "The zero of every level is the cluster alone at 1 mol/L, and the etchant together with its waters at 1 mol/L, each in the continuum. That leaves out the coming together of Cl⁻, H₃O⁺ and H₂O₂ from a dilute bath, whose free energy is +42 kJ/mol by ωB97M-V at 1 mol/L, from three waters round each.", "cluster": {"centre": "Si2", "centre's_charge": 0.78, "centre's_neighbours": [{"atoms": "Si2–Ge4", "group": "GeH₃, which leaves", "length_ang": 2.397, "bond_order": 0.95, "charge": 0.18}, {"atoms": "Si2–O1", "group": "OH", "length_ang": 1.675, "bond_order": 0.74, "charge": -0.91, "hydrogen_bonds_accepted": 0, "angle_from_the_leaving_atom": 111}, {"atoms": "Si2–Ge3", "group": "GeH₃", "length_ang": 2.397, "bond_order": 0.95, "charge": 0.18, "angle_from_the_leaving_atom": 110}, {"atoms": "Si2–H6", "group": "H", "length_ang": 1.485, "bond_order": 0.93, "charge": -0.14, "angle_from_the_leaving_atom": 110}], "highest_filled_eV": -9.087, "lowest_empty_eV": 0.9}, "etchant_with_its_waters": {"molecules": "H₂O₂ + Cl⁻ + H₃O⁺ + 2 H₂O", "highest_filled_eV": -9.955}}, "mechanism": "oxidation in several steps", "lowest_path_found": [{"point": "the reactants' complex", "molecules": "Ge₂SiH₈O + H₂O₂ + Cl⁻ + H₃O⁺ + 2 H₂O", "free_energy_at_25_C_kJ_per_mol": {"ωB97M-V": 16.4, "PBE0-D3(BJ)": 12.2, "r²SCAN-D4": 13.2, "LC-ωPBE-D3(BJ)": 16.0, "ωB97M-V in C-PCM": 22.5}, "energy_without_thermal_terms_by_ωB97M-V_kJ_per_mol": -42.6, "centre": "Si2", "centre's_charge": 0.74, "centre's_neighbours": [{"atoms": "Si2–Ge4", "group": "GeH₃, which leaves", "length_ang": 2.395, "bond_order": 0.96, "charge": 0.19}, {"atoms": "Si2–O1", "group": "OH", "length_ang": 1.683, "bond_order": 0.72, "charge": -0.87, "hydrogen_bonds_accepted": 1, "angle_from_the_leaving_atom": 110}, {"atoms": "Si2–Ge3", "group": "GeH₃", "length_ang": 2.389, "bond_order": 0.97, "charge": 0.21, "angle_from_the_leaving_atom": 111}, {"atoms": "Si2–H12", "group": "H", "length_ang": 1.489, "bond_order": 0.91, "charge": -0.15, "angle_from_the_leaving_atom": 109}]}, {"point": "saddle 1", "what": "Between the two ends of its descents, Si2–O5 forms and H19 moves from O5 to O9.", "unstable_mode_per_cm": "293i", "that_mode_mostly_changes": ["O5–H19", "O9–H19"], "free_energy_at_25_C_kJ_per_mol": {"ωB97M-V": 42.6, "PBE0-D3(BJ)": 46.7, "r²SCAN-D4": 43.2, "LC-ωPBE-D3(BJ)": 41.2, "ωB97M-V in C-PCM": 43.7}, "energy_without_thermal_terms_by_ωB97M-V_kJ_per_mol": -5.1, "centre": "Si2", "centre's_charge": 0.68, "centre's_neighbours": [{"atoms": "Si2–Ge4", "group": "GeH₃, which leaves", "length_ang": 2.388, "bond_order": 0.97, "charge": 0.23}, {"atoms": "Si2–O1", "group": "OH₂", "length_ang": 1.97, "bond_order": 0.37, "charge": -0.72, "hydrogen_bonds_accepted": 0, "angle_from_the_leaving_atom": 92}, {"atoms": "Si2–Ge3", "group": "GeH₃", "length_ang": 2.406, "bond_order": 0.94, "charge": 0.2, "angle_from_the_leaving_atom": 116}, {"atoms": "Si2–O5", "group": "O(O)", "length_ang": 1.918, "bond_order": 0.42, "charge": -0.45, "hydrogen_bonds_accepted": 1, "angle_from_the_leaving_atom": 95}, {"atoms": "Si2–H12", "group": "H", "length_ang": 1.479, "bond_order": 0.91, "charge": -0.15, "angle_from_the_leaving_atom": 119}], "other_changing_bonds": [{"atoms": "O5–H19", "length_ang": 1.273, "bond_order": 0.36}, {"atoms": "O9–H19", "length_ang": 1.154, "bond_order": 0.47}]}, {"point": "intermediate 1", "what": "an adduct", "molecules": "Ge₂SiH₁₀O₃ + Cl⁻ + H₃O⁺ + 2 H₂O", "free_energy_at_25_C_kJ_per_mol": {"ωB97M-V": 37.3, "PBE0-D3(BJ)": 43.9, "r²SCAN-D4": 42.1, "LC-ωPBE-D3(BJ)": 39.8, "ωB97M-V in C-PCM": 38.6}, "energy_without_thermal_terms_by_ωB97M-V_kJ_per_mol": -13.1, "centre": "Si2", "centre's_charge": 0.69, "centre's_neighbours": [{"atoms": "Si2–Ge4", "group": "GeH₃, which leaves", "length_ang": 2.385, "bond_order": 0.97, "charge": 0.23}, {"atoms": "Si2–O1", "group": "OH₂", "length_ang": 2.399, "bond_order": 0.17, "charge": -0.75, "hydrogen_bonds_accepted": 0, "angle_from_the_leaving_atom": 84}, {"atoms": "Si2–Ge3", "group": "GeH₃", "length_ang": 2.395, "bond_order": 0.96, "charge": 0.22, "angle_from_the_leaving_atom": 116}, {"atoms": "Si2–O5", "group": "O(O)", "length_ang": 1.776, "bond_order": 0.56, "charge": -0.51, "hydrogen_bonds_accepted": 1, "angle_from_the_leaving_atom": 104}, {"atoms": "Si2–H12", "group": "H", "length_ang": 1.475, "bond_order": 0.92, "charge": -0.14, "angle_from_the_leaving_atom": 116}]}, {"point": "saddle 2", "what": "Between the two ends of its descents, Ge4–O5 forms, Si2–Ge4 breaks, O5–O6 breaks and H19 moves from O9 to O6.", "unstable_mode_per_cm": "448i", "that_mode_mostly_changes": ["O5–O6", "Ge4–O5"], "free_energy_at_25_C_kJ_per_mol": {"ωB97M-V": 93.3, "PBE0-D3(BJ)": 81.4, "r²SCAN-D4": 53.8, "LC-ωPBE-D3(BJ)": 111.6, "ωB97M-V in C-PCM": 92.5}, "energy_without_thermal_terms_by_ωB97M-V_kJ_per_mol": 37.0, "centre": "Si2", "centre's_charge": 0.9, "centre's_neighbours": [{"atoms": "Si2–Ge4", "group": "GeH₃, which leaves", "length_ang": 2.515, "bond_order": 0.68, "charge": 0.15}, {"atoms": "Si2–O1", "group": "OH₂", "length_ang": 1.903, "bond_order": 0.4, "charge": -0.69, "hydrogen_bonds_accepted": 0, "angle_from_the_leaving_atom": 168}, {"atoms": "Si2–Ge3", "group": "GeH₃", "length_ang": 2.399, "bond_order": 0.93, "charge": 0.16, "angle_from_the_leaving_atom": 97}, {"atoms": "Si2–O5", "group": "O(O)", "length_ang": 1.714, "bond_order": 0.68, "charge": -0.56, "hydrogen_bonds_accepted": 0, "angle_from_the_leaving_atom": 74}, {"atoms": "Si2–H12", "group": "H", "length_ang": 1.489, "bond_order": 0.86, "charge": -0.18, "angle_from_the_leaving_atom": 95}], "other_changing_bonds": [{"atoms": "Ge4–O5", "length_ang": 2.617, "bond_order": 0.14}, {"atoms": "O5–O6", "length_ang": 1.609, "bond_order": 0.81}, {"atoms": "O6–H19", "length_ang": 1.492, "bond_order": 0.2}, {"atoms": "O9–H19", "length_ang": 1.042, "bond_order": 0.62}]}, {"point": "the products' complex", "molecules": "Ge₂SiH₈O₂ + Cl⁻ + H₃O⁺ + 3 H₂O", "free_energy_at_25_C_kJ_per_mol": {"ωB97M-V": -450.7, "PBE0-D3(BJ)": -433.0, "r²SCAN-D4": -443.5, "LC-ωPBE-D3(BJ)": -445.3, "ωB97M-V in C-PCM": -451.2}, "energy_without_thermal_terms_by_ωB97M-V_kJ_per_mol": -514.8, "centre": "Si2", "centre's_charge": 1.22, "centre's_neighbours": [{"atoms": "Si2–Ge4", "group": "GeH₃(O), which leaves", "length_ang": 3.194, "bond_order": 0, "charge": 0.82}, {"atoms": "Si2–O1", "group": "OH", "length_ang": 1.663, "bond_order": 0.74, "charge": -0.89, "hydrogen_bonds_accepted": 1}, {"atoms": "Si2–Ge3", "group": "GeH₃", "length_ang": 2.389, "bond_order": 0.93, "charge": 0.17}, {"atoms": "Si2–O6", "group": "O(Ge)", "length_ang": 1.647, "bond_order": 0.76, "charge": -0.96, "hydrogen_bonds_accepted": 1}, {"atoms": "Si2–H12", "group": "H", "length_ang": 1.482, "bond_order": 0.88, "charge": -0.18}]}], "barrier": {"at_25_C_kJ_per_mol": {"ωB97M-V": 93.3, "PBE0-D3(BJ)": 81.4, "r²SCAN-D4": 53.8, "LC-ωPBE-D3(BJ)": 111.6, "ωB97M-V in C-PCM": 92.5}, "range_over_the_methods_kJ_per_mol": 57.8, "that_range_as_percent_of_ωB97M-V's_barrier": 62, "by_ωB97M-V_it_runs": "from the separate reactants to saddle 2", "its_parts_by_ωB97M-V_kJ_per_mol": {"energy_in_a_vacuum": 63.5, "the_continuum": -26.5, "zero_point_energy": 1.2, "thermal_enthalpy": -0.1, "minus_T_times_entropy": 55.1}, "the_same_rise_by_the_structures'_B3LYP-D4_kJ_per_mol": 77.6}, "rates": [{"celsius": 25, "barrier_by_ωB97M-V_kJ_per_mol": 93.3, "log10_of_the_rate_per_second_with_1_mol_per_L_of_etchant_with_its_parts_together": {"ωB97M-V": -3.6, "PBE0-D3(BJ)": -1.5, "r²SCAN-D4": 3.4, "LC-ωPBE-D3(BJ)": -6.8, "ωB97M-V in C-PCM": -3.4}}, {"celsius": 80, "barrier_by_ωB97M-V_kJ_per_mol": 103.9, "log10_of_the_rate_per_second_with_1_mol_per_L_of_etchant_with_its_parts_together": {"ωB97M-V": -2.5, "PBE0-D3(BJ)": -0.7, "r²SCAN-D4": 3.4, "LC-ωPBE-D3(BJ)": -5.2, "ωB97M-V in C-PCM": -2.4}}], "net_reaction": {"about": "That bond's reaction with the neutral reagent, between separate molecules in the continuum with no explicit water, each at 1 mol/L but for water, which is pure. The path's own products may differ from these, as by taking up water. Against eight measured equilibria, ωB97M-V's net reactions are 28 kJ/mol (109%) too favourable for the four in which HF replaces a borate's OH, and 6 (47%) off on average for the rest.", "smiles": "OO + O[SiH]([GeH3])[GeH3] >> O + O[SiH]([GeH3])[O][GeH3]", "free_energy_at_25_C_kJ_per_mol": {"ωB97M-V": -455.6, "PBE0-D3(BJ)": -433.3, "r²SCAN-D4": -444.5, "LC-ωPBE-D3(BJ)": -449.2, "CCSD(T)": -461.8, "ωB97M-V in C-PCM": -452.2}, "energy_without_thermal_terms_by_ωB97M-V_kJ_per_mol": -470.1}, "other_saddles_or_held_points": {"about": "These are the structures' own B3LYP-D4 energies, with no thermal terms, above the reactants' complex. None is on the paths above.", "list": [{"between": ["the reactants' complex", "an adduct"], "is_a_saddle": true, "energy_kJ_per_mol": 68.1, "changing_bonds_ang": ["Si–O 1.91", "O–H 1.29", "O–H 1.14"]}, {"between": ["the reactants' complex", "the products' complex"], "is_a_saddle": true, "energy_kJ_per_mol": 86.8, "changing_bonds_ang": ["O–H 1.41", "Si–Ge 2.54", "Si–O 1.77", "Ge–O 2.63", "O–O 1.60", "O–H 1.57", "O–H 1.08", "O–H 1.02"]}, {"between": ["the products' complex", "an adduct"], "is_a_saddle": true, "energy_kJ_per_mol": 87.9, "changing_bonds_ang": ["O–H 1.44", "Si–Ge 2.54", "Si–O 1.77", "Ge–O 2.63", "O–O 1.60", "O–H 1.07"]}]}, "starts_in_the_search": 8521, "series": ["Si(GeH₃)–GeH₃, with H or OH on the centre, in which what changes is the number of OH groups on the centre", "SiH(GeH₃)(OH)–GeH₃ with each etchant"], "structures_ang": {"the separate cluster": ["O -0.888 0.195 2.021", "Si 0.234 -0.151 0.826", "Ge 0.859 1.815 -0.393", "Ge -0.575 -1.838 -0.672", "H -1.759 0.521 1.744", "H 1.406 -0.667 1.578", "H 1.937 1.473 -1.443", "H 1.424 2.909 0.540", "H -0.359 2.405 -1.136", "H -1.830 -1.343 -1.421", "H -0.950 -3.135 0.079", "H 0.502 -2.183 -1.724"], "the reactants' complex": ["O -1.350 -0.607 -0.336", "Si -0.696 -2.157 -0.330", "Ge -0.570 -2.833 1.958", "Ge 1.465 -2.158 -1.361", "O -0.573 1.063 -2.269", "O -1.502 2.153 -2.415", "Cl 1.946 2.441 -1.120", "O 1.685 0.751 1.501", "O -0.839 1.067 1.561", "O -0.849 3.187 0.088", "H -1.104 -0.006 -1.094", "H -1.604 -3.063 -1.086", "H -0.131 -4.309 2.049", "H 0.465 -1.971 2.710", "H -1.932 -2.683 2.666", "H 1.449 -1.397 -2.703", "H 1.919 -3.609 -1.631", "H 2.513 -1.494 -0.444", "H 0.287 1.498 -1.997", "H -1.528 2.550 -1.510", "H 0.186 0.914 1.626", "H -1.043 4.078 0.421", "H 1.878 1.236 0.660", "H 1.896 -0.178 1.309", "H -1.139 0.375 0.875", "H 0.096 3.192 -0.202", "H -0.926 1.960 1.077"], "saddle 1": ["O -0.746 0.755 -1.543", "Si -0.542 -0.412 0.031", "Ge 0.896 1.185 1.113", "Ge -2.872 -0.252 0.530", "O -0.152 -1.632 1.458", "O -0.894 -2.868 1.335", "Cl 3.358 -1.232 -0.912", "O -1.468 3.241 -0.979", "O 2.175 -2.302 1.597", "O 1.569 0.562 -2.788", "H -0.993 1.712 -1.370", "H -0.092 -1.436 -0.937", "H 1.729 1.969 0.079", "H 1.852 0.576 2.157", "H 0.001 2.210 1.850", "H -3.359 1.201 0.337", "H -3.168 -0.661 1.988", "H -3.721 -1.146 -0.400", "H 1.069 -1.975 1.571", "H -0.520 -3.281 0.531", "H 0.102 0.742 -2.089", "H -2.272 3.135 -0.444", "H -0.821 3.631 -0.368", "H 2.620 -1.937 0.756", "H 2.606 -1.862 2.352", "H 2.135 -0.015 -2.218", "H 1.508 0.094 -3.635"], "intermediate 1": ["O -1.297 1.610 -1.912", "Si -1.136 -0.078 -0.216", "Ge 0.299 1.505 0.868", "Ge -3.482 0.287 0.012", "O -0.789 -1.378 0.944", "O -1.519 -2.580 0.570", "Cl 2.733 -1.231 -1.728", "O 2.945 -0.755 2.709", "O 1.716 -2.086 0.903", "O 1.190 1.273 -2.943", "H -1.405 2.531 -1.629", "H -0.700 -0.746 -1.456", "H 1.655 1.644 0.152", "H 0.565 1.099 2.334", "H -0.389 2.885 0.876", "H -3.769 1.792 0.193", "H -4.039 -0.458 1.245", "H -4.252 -0.197 -1.233", "H 0.731 -1.836 0.955", "H -2.167 -2.651 1.295", "H -0.405 1.562 -2.346", "H 3.868 -0.576 2.462", "H 2.530 0.122 2.781", "H 2.064 -1.787 -0.015", "H 2.219 -1.543 1.621", "H 1.635 0.487 -2.543", "H 1.197 1.102 -3.897"], "saddle 2": ["O 0.181 -1.066 0.088", "Si 1.104 0.059 -1.139", "Ge 0.436 -1.250 -3.034", "Ge 2.192 1.922 -2.433", "O 0.241 1.486 -0.744", "O -1.032 1.513 0.239", "Cl -2.778 -0.989 -0.414", "O -2.939 -0.530 2.697", "O -0.803 0.871 2.671", "O 1.049 -1.004 2.615", "H -0.817 -1.150 0.039", "H 2.354 -0.359 -0.446", "H -0.700 -0.528 -3.793", "H -0.056 -2.674 -2.691", "H 1.621 -1.384 -4.017", "H 1.326 2.574 -3.541", "H 3.422 1.300 -3.162", "H 2.759 3.086 -1.577", "H -0.798 1.155 1.668", "H -1.646 0.840 -0.149", "H -0.057 0.208 2.774", "H -3.743 -0.038 2.932", "H -3.021 -0.719 1.730", "H 0.485 -1.087 1.040", "H -1.678 0.332 2.770", "H 0.910 -1.793 3.166", "H 1.989 -0.774 2.709"], "the products' complex": ["O -0.276 0.012 1.734", "Si -1.696 0.566 1.070", "Ge -1.850 2.947 1.190", "Ge -2.492 -1.306 -1.392", "O 0.680 0.715 -1.730", "O -1.782 0.147 -0.521", "Cl 2.029 1.869 0.910", "O 3.831 -0.525 0.023", "O 1.824 -1.520 -1.249", "O 0.409 -2.445 0.682", "H 0.531 0.561 1.545", "H -2.760 -0.143 1.821", "H -1.127 3.602 -0.003", "H -3.332 3.379 1.139", "H -1.241 3.497 2.496", "H -3.613 -0.735 -2.269", "H -1.330 -1.883 -2.207", "H -3.002 -2.254 -0.300", "H 1.330 -0.650 -1.513", "H 3.378 0.293 0.347", "H -0.241 0.591 -1.404", "H 4.561 -0.211 -0.534", "H 1.120 1.235 -1.017", "H 2.684 -1.193 -0.798", "H 1.265 -1.944 -0.496", "H 0.922 -2.987 1.301", "H 0.177 -1.620 1.175"]}, "run_times": ["search by a learned potential (OrbMol-v2) plus a model of solvation (27 atoms): 703 s on 32 vCPUs (Intel Xeon).", "convergence of saddles, with the descents to their ends, by B3LYP-D4 in C-PCM water, in PySCF, 5 runs (27 atoms): 557 to 1,882 s each on 8 vCPUs (AMD EPYC).", "relaxation of the lowest candidates by B3LYP-D4 in C-PCM water, in PySCF, 5 runs (27 atoms): 85 to 902 s each on 8 vCPUs (AMD EPYC).", "vibrations by B3LYP-D4 in C-PCM water, in PySCF, 5 runs (27 atoms): 580 to 835 s each on 32 vCPUs (AMD EPYC, Intel Xeon).", "def2-TZVPD single points in PySCF, in four functionals in SMD water, and in ωB97M-V also in C-PCM and a vacuum, 9 runs (27 atoms): 500 to 861 s each on 8 vCPUs (AMD EPYC, Intel Xeon).", "search by a learned potential (OrbMol-v2) plus a model of solvation, 3 runs (12 to 15 atoms): 19 to 351 s each on 16 vCPUs (AMD EPYC).", "relaxation of the lowest candidates by B3LYP-D4 in C-PCM water, in PySCF, 5 runs (3 to 15 atoms): 17 to 210 s each on 4 vCPUs (AMD EPYC).", "vibrations by B3LYP-D4 in C-PCM water, in PySCF, 4 runs (3 to 15 atoms): 7 to 344 s each on 4 vCPUs (AMD EPYC).", "search by a learned potential (OrbMol-v2) plus a model of solvation, 2 runs (3 to 4 atoms): 10 to 60 s each on 4 vCPUs (AMD EPYC).", "vibrations by B3LYP-D4 in C-PCM water, in PySCF (13 atoms): 136 s on 16 vCPUs (AMD EPYC).", "def2-TZVPD single points in PySCF, in four functionals in SMD water, and in ωB97M-V also in C-PCM and a vacuum, 5 runs (3 to 15 atoms): 18 to 223 s each on 4 vCPUs (AMD EPYC, Intel Xeon)."]}